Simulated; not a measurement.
{"formula": "In2Si2O7", "space_group": "C2/m", "property": "infrared spectrum", "method": {"name": "r²SCAN, from the harmonic vibrations at Γ and the Born charges", "program": "dft", "known_error": "In our tests of r²SCAN on 200 measured infrared and Raman lines of 41 crystals, half of the frequencies were within 1.6% and nine in ten within 7%, soft ones worst, but no intensity was compared with a measurement."}, "notes": ["By symmetry, the optical modes are 8Ag + 7Bg, seen in Raman spectra alone; and 6Au + 9Bu, seen in infrared spectra alone.", "The lines are at their harmonic, transverse frequencies. Stability away from Γ wasn't calculated. Only some are described one by one, mostly the strongest. Intensities are areas, averaged over directions and for a mole of the formula as it's written. A relative one has the largest as 100, and is null where symmetry forbids the line. Brackets give the direction of the field that is absorbed. Only the main shares of the kinetic energy are given. A line with no motion named may still stretch bonds.", "The remaining notes are on the crystal's structure and ground state.", "The gap in r²SCAN is typically 20 to 30% too narrow, by our tests."], "caution": "Some of these results are doubtful; see the notes after them.", "structure": {"cell": {"a": 6.65, "b": 8.634, "c": 4.711, "beta": 102.82}, "sites": [["In", "4g", 0, 0.3078, 0], ["Si", "4i", 0.2201, 0, 0.4101], ["O", "2c", 0, 0, 0.5], ["O", "4i", 0.3897, 0, 0.7171], ["O", "8j", 0.2349, 0.1558, 0.2186]], "relaxed_in": "r²SCAN", "starting_structure": "a measured one from the Crystallography Open Database"}, "values": {"infrared_active_lines": 15, "strongest_line_cm-1": 911, "its_intensity_km_per_mol": 2039, "total_intensity_km_per_mol": 8504, "highest_polar_longitudinal_frequency_cm-1": 1214, "lines": [{"frequency_cm-1": 110, "symmetry": "Bg", "relative_intensity": null, "raman_active": true, "kinetic_energy": "In 96%"}, {"frequency_cm-1": 201, "symmetry": "Bu (⊥ b)", "relative_intensity": 19, "raman_active": false, "kinetic_energy": "In 40%, O 37%, Si 22%", "motion": "shifts Si₂O₇ groups"}, {"frequency_cm-1": 272, "symmetry": "Bu (⊥ b)", "relative_intensity": 23, "raman_active": false, "kinetic_energy": "O 56%, In 30%"}, {"frequency_cm-1": 362, "symmetry": "Au (∥ b)", "relative_intensity": 12, "raman_active": false, "kinetic_energy": "O 59%, In 23%, Si 18%", "motion": "stretches In–O"}, {"frequency_cm-1": 516, "symmetry": "Bu (⊥ b)", "relative_intensity": 52, "raman_active": false, "kinetic_energy": "O 80%, Si 18%", "motion": "bends Si₂O₇ groups"}, {"frequency_cm-1": 568, "symmetry": "Au (∥ b)", "relative_intensity": 11, "raman_active": false, "kinetic_energy": "O 90%", "motion": "bends Si₂O₇ groups"}, {"frequency_cm-1": 840, "symmetry": "Bu (⊥ b)", "relative_intensity": 21, "raman_active": false, "kinetic_energy": "O 90%", "motion": "stretches Si–O symmetrically"}, {"frequency_cm-1": 875, "symmetry": "Au (∥ b)", "relative_intensity": 90, "raman_active": false, "kinetic_energy": "O 60%, Si 40%", "motion": "stretches Si–O antisymmetrically"}, {"frequency_cm-1": 911, "symmetry": "Bu (⊥ b)", "relative_intensity": 100, "raman_active": false, "kinetic_energy": "O 59%, Si 41%", "motion": "stretches Si–O antisymmetrically"}, {"frequency_cm-1": 1153, "symmetry": "Bu (⊥ b)", "relative_intensity": 49, "raman_active": false, "kinetic_energy": "O 86%", "motion": "stretches Si–O antisymmetrically"}], "all_absorbing_lines_cm-1": [136, 152, 201, 216, 272, 361, 362, 469, 485, 516, 568, 840, 875, 911, 1153], "their_relative_intensities": [4, 5, 19, 6, 23, 10, 12, 6, 10, 52, 11, 21, 90, 100, 49]}, "ground_state": {"method": "r²SCAN", "program": "dft", "energy_above_hull_meV_per_atom": 0, "magnetic_order": "none"}, "notes_on_the_results": {"notes": ["The second strongest line, at 875 cm⁻¹, is 90% as strong as the strongest, so a small error could make them change places.", "The Born charges, as means over directions and each element's atoms, are 3.35 for In, 3.48 for Si and −1.95 for O."]}, "run_times": {"this_property": ["r²SCAN DFPT Γ-point phonons, permittivity and Born charges with their ground state (11 atoms, 80 k-points, 128-point k-mesh for the field's response in a reduced basis): 3.0 min on 16 vCPUs (Intel Xeon)."]}}